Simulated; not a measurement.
{"formula": "CuNiGaF6", "space_group": "P-31c", "property": "lattice thermal conductivity", "of": {"temperature_K": 300}, "method": {"name": "the phonons' Boltzmann equation with three-phonon, four-phonon and isotope scattering but none by spins, and wave-like tunnelling between branches, on forces from r²SCAN+U", "program": "The DFT code, phono3py 4.13 and FourPhonon 1.3, with our own scripts for the force constants", "known_error": "In our test of r²SCAN near 300 K on 7 crystals with such strongly damped phonons, it was typically a factor of 1.4 from the measured value, and mostly too low. None of those was a metal or a magnet, or held hydrogen."}, "notes": ["The crystal is taken as perfectly ordered, and any mixing of its elements on one kind of site, as in a solid solution, would usually lower the conductivity, and greatly if their masses differ widely.", "The conductivity is a mean over directions, for the perfect lattice as it is at 0 K, whether or not that survives to this temperature.", "The forces are those of the antiferromagnetic state that was calculated, at 0 K. Heat that the spins carry is left out, and so is their scattering of phonons. That scattering would lower the lattice's part, above all where the spins are disordered. In our test at 300 K, MnF₂, MnO and MnTe, and NiO and Fe₂O₃ with a U, came out at 0.7 to 1.4 times their measured conductivities, but Cr₂O₃ at 3.4 times.", "The strongest bonds set the cubic forces' share, which says little of a loosely held atom.", "The carriers' medians are weighted by the heat that each mode carries, and that of the free path needn't be the product of the other two. These medians follow whichever modes still carry the heat, so more scattering can raise them.", "The carriers' speed along a direction is only its part that way, and the figures that name no direction are of the mean.", "Branches are counted from the lowest at each wavevector.", "The phonons' mesh has 405 wavevectors, and a listed mode's share of the heat is that of all its equivalent wavevectors together. The modes nearest Γ also stand for the longer waves that the mesh misses, so their shares, and those of the lowest frequencies, depend on the mesh. The four-phonon rates are sampled at random, so the lifetime and share of a mode that is scattered mostly that way can be far off.", "Tunnelling between branches is in the conductivity, and is left out of the shares of the heat and of the medians.", "The heat capacity and the diffusivity too are the vibrations' alone.", "Wavevectors q are in the reciprocal axes of the conventional cell.", "The remaining notes are on the crystal's structure and ground state.", "In our tests on five chlorides and bromides, the gap in r²SCAN with a U was up to 1.5 eV too narrow. We have tested no fluoride, whose gap may be several eV too narrow.", "r²SCAN+U can choose the wrong magnetic order, or give one to a crystal that really has none."], "caution": "Some of these results are doubtful; see the notes after them.", "values": {"conductivity_W_per_m_K": 2.0, "conductivity_by_axis_W_per_m_K": {"a": 2.5, "b": 2.5, "c": 1.1}, "isotopically_pure_conductivity_W_per_m_K": 2.0, "conductivity_in_100_nm_grains_W_per_m_K": 1.9, "conductivity_by_axis_within_one_100_nm_grain_W_per_m_K": {"a": 2.3, "b": 2.3, "c": 0.97}, "frequency_below_which_heat_is_carried_in_100_nm_grains_cm-1": {"50%": 60, "90%": 244}, "percent_of_heat_by_the_lowest_three_branches_in_100_nm_grains": 40, "lattice_thermal_diffusivity_mm2_per_s": 0.68, "isochoric_heat_capacity_MJ_per_m3_K": 2.99, "heat_carriers": {"median_free_path_nm": 5.3, "median_speed_km_per_s": 2.1, "median_lifetime_ps": 2.4, "percent_of_heat_capacity_that_carries_half_the_heat": 2.5}, "heat_carriers_along_the_best_direction": {"median_speed_km_per_s": 1.7, "median_lifetime_ps": 2.4, "percent_of_heat_capacity_that_carries_half_the_heat": 1.5}, "heat_carriers_along_the_worst_direction": {"median_speed_km_per_s": 1.2, "median_lifetime_ps": 3.1, "percent_of_heat_capacity_that_carries_half_the_heat": 0.72}, "frequency_below_which_heat_is_carried_cm-1": {"50%": 55, "90%": 240}, "percent_of_heat_by_frequency_cm-1": {"0 to 50": 44, "50 to 100": 29, "100 to 150": 7, "150 to 200": 4, "200 to 250": 8, "250 to 300": 2, "300 to 350": 1, "over 350": 5}, "percent_of_heat_by_branch": {"1": 12, "2": 20, "3": 9, "4": 15, "5": 13, "6": 2, "7 to 54": 28}, "modes_that_carry_the_most_heat": [{"branch": 4, "at": "q = (1/9, 0, 0)", "equivalent_wavevectors": 6, "frequency_cm-1": 44, "speed_km_per_s": 5.1, "lifetime_ps": 7.4, "percent_of_heat": 6.5}, {"branch": 5, "at": "q = (1/9, 0, 1/5)", "equivalent_wavevectors": 12, "frequency_cm-1": 47, "speed_km_per_s": 4.7, "lifetime_ps": 4.0, "percent_of_heat": 4.9}, {"branch": 2, "at": "q = (1/9, 0, 1/5)", "equivalent_wavevectors": 12, "frequency_cm-1": 22, "speed_km_per_s": 2.3, "lifetime_ps": 13, "percent_of_heat": 3.6}, {"branch": 2, "at": "q = (1/9, 0, 0)", "equivalent_wavevectors": 6, "frequency_cm-1": 19, "speed_km_per_s": 2.2, "lifetime_ps": 18, "percent_of_heat": 3.1}, {"branch": 2, "at": "q = (2/9, −1/9, 1/5)", "equivalent_wavevectors": 6, "frequency_cm-1": 36, "speed_km_per_s": 2.3, "lifetime_ps": 16, "percent_of_heat": 1.9}, {"branch": 1, "at": "q = (1/9, 0, 1/5)", "equivalent_wavevectors": 12, "frequency_cm-1": 21, "speed_km_per_s": 2.1, "lifetime_ps": 6.9, "percent_of_heat": 1.9}, {"branch": 5, "at": "q = (0, 0, 1/5)", "equivalent_wavevectors": 2, "frequency_cm-1": 26, "speed_km_per_s": 3.5, "lifetime_ps": 14, "percent_of_heat": 1.8}, {"branch": 2, "at": "q = (1/9, 1/9, 0)", "equivalent_wavevectors": 6, "frequency_cm-1": 34, "speed_km_per_s": 2.4, "lifetime_ps": 9.9, "percent_of_heat": 1.4}], "heat_capacity_weighted_anharmonic_linewidth_percent_of_frequency": 4.6, "cubic_forces_at_classical_thermal_displacements_percent_of_harmonic": 21, "four_phonon_percent_of_heat_carrying_phonons_scattering": 22, "tunnelling_percent_of_conductivity": 22}, "structure": {"cell": {"a": 5.154, "c": 9.231}, "sites": [["Cu", "2b", 0, 0, 0], ["Ni", "2c", "1/3", "2/3", 0.25], ["Ga", "2d", "2/3", "1/3", 0.25], ["F", "12i", 0.0162, 0.366, 0.6372]], "relaxed_in": "r²SCAN+U (U = 2.4 eV on Ni)", "starting_structure": "a calculated one from the Alexandria database"}, "ground_state": {"method": "r²SCAN+U", "program": "dft", "energy_above_hull_meV_per_atom": 117, "magnetic_order": "antiferromagnetic", "kind_of_order_is_decided_in_this_method": false}, "notes_on_the_results": {"notes": ["The force constants were fitted to the forces in 78 randomly displaced supercells, without the long-range forces of Born charges, which couldn't be calculated.", "The conductivity would be 24% higher without four-phonon scattering, and 1% lower in the relaxation-time approximation.", "Our own correction for the longest sound waves, which phono3py's mesh samples poorly, gives 8% of the conductivity.", "The grains' walls are taken to scatter every phonon. The conductivity in grains includes 0.45 W/(m K) of tunnelling, which was calculated again with the walls' scattering added to the modes' widths. The values by axis within one grain include tunnelling.", "Tunnelling isn't calculated again for the mean values without four-phonon scattering and with one isotope of each element, but is held at 0.45 W/(m K).", "By the fitted force constants, the lowest optical mode at Γ is 22 cm⁻¹, moving the atoms mostly perpendicular to c, with 49% of its kinetic energy on F, 27% on Ga and 24% on Ni; and the lowest mode of the waves that double the cell, at A, is 18 cm⁻¹, moving the atoms mostly perpendicular to c, with 42% of its kinetic energy on F, 24% on Ga, 21% on Ni and 13% on Cu. Under 40 cm⁻¹ the fit can be off by tens of cm⁻¹, and can hide a weak instability. A mode can be low because its atoms are heavy, so these shares needn't show which atom is held most loosely.", "At 300 K its phonons are strongly damped. Heat then also shifts their frequencies, which is left out, and can change the value by a third or more.", "In its harmonic spectrum, by frozen waves, a mode at Γ or on the zone's boundary is too soft, beside the calculation's noise, to be sure of its frequency or that it's real.", "The remaining notes are on the crystal's structure and ground state.", "The magnetic order is undecided, since the lowest states are too close to rank with confidence.", "The gap depends on the order: in r²SCAN+U and on the same k-points, another state, with a net moment of 2.0 μB per formula unit, has a gap that is 0.06 eV narrower."]}, "run_times": {"this_property": ["Drawing of randomly displaced supercells: 2 s on 4 vCPUs (AMD EPYC).", "r²SCAN+U single point, 82 runs (spin-polarised): from 51 s (54 atoms, 3×3×3 k-mesh) to 9.2 min (90 atoms, 48 k-points) on 16 vCPUs, summing to 4.4 h.", "PBEsol+U single point, 4 runs (18 atoms, spin-polarised): from 9 s (32 k-points, light settings) to 17 s (48 k-points) on 4 vCPUs (Intel Xeon), summing to 52 s.", "PBEsol+U single point (18 atoms, 600 k-points, spin-polarised): 33 s on 16 vCPUs (Intel Xeon).", "PBEsol+U search for the lowest filling of the orbitals, 2 runs (18 atoms, 18 k-points, spin-polarised, light settings): 13 to 22 s each on 4 vCPUs (Intel Xeon).", "PBEsol+U relaxation (18 atoms, 196 k-points, spin-polarised, 4 steps): 19 s on 16 vCPUs (Intel Xeon).", "PBEsol+U single point with band energies, 3 runs (18 atoms, 600 k-points, spin-polarised): from 53 s (bands at 46 k-points) to 2.0 min (bands at 440 k-points) on 16 vCPUs (Intel Xeon), summing to 3.9 min.", "phono3py and FourPhonon, phonon Boltzmann transport with three-phonon scattering and randomly sampled four-phonon processes, after a fit of force constants to given forces (18 atoms, 405 three-phonon q-points): 3.6 min on 16 vCPUs (AMD EPYC).", "Together these used 72 vCPU-hours."]}}